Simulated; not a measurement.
{"formula": "NbFeNiRh", "space_group": "Pmmm", "property": "plasma frequency and Fermi velocity", "method": {"name": "r²SCAN", "program": "The DFT code and BoltzTraP2 26.3.1", "known_error": "In our tests on 28 metals, its plasma frequencies missed the measured ones by 13% in the median and were mostly too high, most of all in the magnets Fe and FeSn, at 1.7 and 2.6 times the measured."}, "notes": ["BoltzTraP2 interpolated the bands from 629 irreducible k-points. The sums over the Fermi surface are at 300 K, without spin–orbit coupling. The plasma frequency is Drude's, unscreened. All electrons are taken to have one mean free path λ, which isn't calculated. Correlations that make electrons heavier are left out.", "These are the figures of the magnetic order that is given, and can change much with that order.", "The remaining notes are on the crystal's structure and ground state.", "r²SCAN puts the magnetic metals Cr, Fe and Co too low in energy beside many of their compounds, so one that has been made can seem unstable, most of all where that element is among its competing phases.", "r²SCAN can give a metal moments that are too large, or that the real one lacks, and can choose the wrong order."], "values": {"plasma_frequency_eV": 4.11, "rms_fermi_velocity_1e5_m_per_s": 4.93, "resistivity_times_mean_free_path_1e-16_ohm_m2": 16.2, "lowest_plasma_frequency_eV": 4.04, "highest_plasma_frequency_eV": 4.14, "resistivity_times_mean_free_path_along_best_axis_1e-16_ohm_m2": 15.3, "resistivity_times_mean_free_path_along_worst_axis_1e-16_ohm_m2": 17.9, "spin_polarisation_of_current_percent": -48}, "structure": {"cell": {"a": 3.753, "b": 3.757, "c": 3.765}, "sites": [["Nb", "1a", 0, 0, 0], ["Fe", "1f", 0.5, 0.5, 0], ["Ni", "1g", 0, 0.5, 0.5], ["Rh", "1d", 0.5, 0, 0.5]], "relaxed_in": "r²SCAN", "starting_structure": "a calculated one from the Alexandria database"}, "ground_state": {"method": "r²SCAN", "program": "dft", "energy_above_hull_meV_per_atom": 42, "magnetic_order": "ferrimagnetic"}, "notes_on_the_results": {"notes": ["The plasma frequency is 4.14 eV along b, 4.13 along a and 4.04 along c, with a root mean square of 4.11.", "The resistivity times λ is 15.3 × 10⁻¹⁶ Ω m² along b, 15.7 along a and 17.9 along c, with a harmonic mean of 16.2.", "The mean plasma frequency is 2.09 eV for the majority spin and 3.53 eV for the minority spin, which add in squares. In these sums the two spins have 0.03 and 0.32 states per eV and atom, with root-mean-square velocities of 8.38 and 4.44 × 10⁵ m/s. With one relaxation time, the current's spin polarisation is 48%, in favour of the minority spin."]}, "run_times": {"this_property": ["r²SCAN single point with band energies, 3 runs (4 atoms, 4,056 k-points, spin-polarised): from 16 s (bands at 225 k-points) to 18 s (bands at 320 k-points) on 16 vCPUs (AMD EPYC), summing to 51 s.", "BoltzTraP2, band interpolation and Boltzmann transport, 2 runs (4 atoms, 12 bands): 12 s (225 irreducible k-points) and 14 s (629 irreducible k-points) on 4 vCPUs (AMD EPYC).", "Together these used 15 vCPU-minutes."]}}